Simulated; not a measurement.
{"formula": "NiRh6Pd", "space_group": "C2/m", "property": "magnetic ground state among collinear orders", "method": {"name": "r²SCAN", "program": "dft", "known_error": "On metals of V to Ni other than oxides and halides in our tests, it told rightly whether a magnet has a net moment or is an antiferromagnet in 82 of 96, made strong magnets' net moments 14% too large on average, and gave moments to 13 of 22 that have no magnetic order. Its competing phases and elements may have used any of our builds. Put on one zero, their energies agreed within 0.13 meV per atom in nine of ten, but about one magnetic run in fifty ended in another state."}, "notes": ["The moments are spins alone, and a site's is that within a sphere whose radius is about 0.4 of its atom's shortest bond.", "A label such as Rh1 counts that element's sites, in the structure's order.", "Moments that are too large can reverse the polarisation's sign, as they do in iron.", "In our tests r²SCAN made most magnetic metals' net moments too large, a few by over half. A weak moment can be several times too large, and even a large one may not be real."], "caution": "Some of these results are doubtful; see the notes after them.", "values": {"magnetic_order": "ferromagnetic", "kind_of_order_is_decided_in_this_method": true, "net_moment_μB_per_formula_unit": 2.77, "magnetisation_T": 0.3, "site_moments_μB": {"Ni": 1.0, "Rh1": 0.27, "Rh2": 0.28, "Rh3": 0.3, "Pd": 0.21}, "spin_polarisation_at_fermi_level_percent": -14, "list_of_orders": [{"order": "parallel spins", "energy_meV_per_magnetic_atom": 0}, {"order": "spins opposed in none of the Ni–Ni pairs at 3.78 Å and all of the Rh3–Rh3 pairs at 3.91 Å (0.3 μB on only 2/3 of the Rh)", "energy_meV_per_magnetic_atom": 12.2}, {"order": "spins opposed in half of the Rh1–Rh3 pairs at 2.72 Å, none of the Ni–Ni pairs at 3.78 Å and half of the Rh3–Rh3 pairs at 3.91 Å (0.3 μB on only 5/6 of the Rh)", "energy_meV_per_magnetic_atom": 15.2}]}, "structure": {"cell": {"a": 8.472, "b": 3.78, "c": 7.573, "beta": 116.55}, "sites": [["Ni", "2a", 0, 0, 0], ["Rh", "4i", 0.2469, 0, 0.3684], ["Rh", "4i", 0.2519, 0, 0.8799], ["Rh", "4i", 0.4988, 0, 0.7574], ["Pd", "2c", 0, 0, 0.5]], "relaxed_in": "r²SCAN", "starting_structure": "a calculated one from the Alexandria database"}, "ground_state": {"method": "r²SCAN", "program": "dft", "energy_above_hull_meV_per_atom": 54}, "notes_on_the_results": {"notes": ["By their coarse meshes of k-points, the list's energies can be several meV off.", "The polarisation is averaged over about 0.1 eV, and is negative since it favours the minority spin.", "This is the lowest state found from eight collinear starts. The list's distances and energies, per Ni, are from rougher runs with fewer k-points, on the structure relaxed from parallel spins. With the two compared states relaxed and with the full k-points, the best other state of short period lies 12.3 meV per Ni higher. An order that turns over less often, as with two layers up and two down, or unevenly, as with one spin in four, lies closer to parallel spins, at +11.1 meV per Ni with the full k-points, but isn't counted as the best other state. The list leaves out further states, from +48 up."]}}